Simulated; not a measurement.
{"formula": "TiAuSi2", "space_group": "Cmcm", "property": "orbital make-up of the electronic states", "method": {"name": "r²SCAN, with Löwdin's projections of the states", "program": "our DFT code", "known_error": "In our tests on 61 crystals, our DFT code and VASP agreed within 0.05 eV on a centre and 1 point on a share nine times in ten, but another choice of orbitals often changes a share by 10 to 60% of itself, and typically moves a centre by 0.1 eV, or by 0.3 for an early metal's d and 0.7 for a metal's p."}, "notes": ["Our DFT code projects the states on free atoms' orbitals, made orthogonal by Löwdin's method, and our own script averages over energy, so counts and shares are approximate.", "A shell's centre is the mean energy of the middle 80% of its filled states, over all its element's atoms, and its marks are the means around their 10% and 90% points. Its count includes its share of the bonds, so a formally empty shell has one too.", "Energies are from the Fermi level, and states are counted down to −12 eV, or −17 for Ti 3d and Si 3p. A shell may have gaps between its marks, so its centre is a mean and needn't be a level. Weight in a distant band can pull a mark far out, and the centre too.", "Densities of states are of both spins, and are converged to about 5%, except beside narrow peaks and in dips. Those at the Fermi level are averaged over about 0.1 eV, so beside a steep edge they take in its tail.", "The rest of the states lies in shells that aren't named, such as most elements' outer s, or in no orbital, as between the atoms. Most metals' empty p shells aren't projected on, so their neighbours' counts and shares take in part of that weight.", "These states are calculated without spin–orbit coupling, which would split Au 5d."], "structure": {"cell": {"a": 3.574, "b": 18.811, "c": 3.74}, "sites": [["Ti", "4c", 0, 0.0681, 0.25], ["Au", "4c", 0, 0.3329, 0.25], ["Si", "4c", 0, 0.2035, 0.25], ["Si", "4c", 0, 0.4629, 0.25]], "relaxed_in": "r²SCAN", "starting_structure": "a calculated one from the Alexandria database"}, "values": {"filled_shells": {"Ti 3d": {"electrons_per_atom": 3.1, "centre_eV": -1.92, "lower_mark_eV": -6.0, "upper_mark_eV": -0.2}, "Au 5d": {"electrons_per_atom": 9.5, "centre_eV": -5.97, "lower_mark_eV": -7.6, "upper_mark_eV": -3.9}, "Si 3p": {"electrons_per_atom": 3.0, "centre_eV": -4.33, "lower_mark_eV": -8.5, "upper_mark_eV": -1.2}}, "states_at_the_fermi_level_per_eV_per_atom": 0.46, "mean_states_per_eV_per_atom_in_ranges_from_the_fermi_level": {"−1.5 to 0 eV": 0.47, "−0.3 to 0 eV": 0.53, "0 to 0.3 eV": 0.4, "0 to 1.5 eV": 0.45}, "shares_at_the_fermi_level_percent": {"Ti 3d": 69, "Si 3p": 16, "Au 5d": 4, "the rest": 11}, "states_at_the_fermi_level_per_eV_per_atom_of_its_element": {"Ti 3d": 1.27, "Au 5d": 0.082, "Si 3p": 0.15}}, "ground_state": {"method": "r²SCAN", "program": "our DFT code", "energy_above_hull_meV_per_atom": 98, "magnetic_order": "none"}, "notes_on_the_results": {"notes": ["Within 1.5 eV of the Fermi level the density of states, per eV and atom and averaged over about 0.1 eV, is highest (0.78) at +1.40 eV. Within 1.5 eV of the Fermi level it is lowest (0.28) at +0.55 eV."]}, "run_times": {"this_property": ["Our DFT code, r²SCAN single point with density of states (8 atoms, 10×10×10 k-mesh, 6,498-point k-mesh for the density of states): 21 s on 16 vCPUs (AMD EPYC)."]}}